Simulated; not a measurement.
{"formula": "C13H10Br2FNO", "space_group": "P-1", "property": "relaxed structure and formation energy", "method": {"name": "r²SCAN+rVV10", "program": "dft", "known_error": "On molecular and organic crystals with hydrogen in our tests, none with a Hubbard U, it put 14 formation energies 0.1 eV per atom below their measured enthalpies, and made volumes 5% too small, on average. Its competing phases and elements may have used any of our builds. Put on one zero, their energies agreed within 0.13 meV per atom in nine of ten, but about one magnetic run in fifty ended in another state."}, "notes": ["The hull is built from a list of measured and predicted phases of these elements, in the same method. Most of those were relaxed by a learned potential and then loosely by DFT, which in a few left the potential's cell as it was.", "The formation energy leaves out zero-point energy, which matters with so much hydrogen, and in our tests those of compounds rich in N–H bonds lay 0.06 to 0.19 eV per atom below their measured enthalpies.", "The cohesive energy is relative to free atoms, and not to free molecules.", "An organic compound can lie far above the hull and still keep, since its bonds change only over high barriers.", "The groups are judged by their atoms' distances, and leave out bonds to metals.", "A label such as C1 counts that element's sites, in the structure's order.", "The formation energy is relative to graphite, H₂ molecules, O₂ molecules, N₂ molecules, solid Br₂ and F₂ molecules.", "Our list of phases has no other structure of this formula, so none was compared.", "In a crystal of molecules, the gap in r²SCAN+rVV10 was typically 35 to 45% narrower than by G₀W₀ in our tests."], "structure": {"cell": {"a": 7.81, "b": 8.186, "c": 11.647, "alpha": 84.84, "beta": 84.41, "gamma": 62.5}, "sites": [["C", "2i", 0.0131, 0.2121, 0.1118], ["C", "2i", 0.0654, 0.8642, 0.1908], ["C", "2i", 0.1008, 0.3549, 0.3671], ["C", "2i", 0.12, 0.9955, 0.8238], ["C", "2i", 0.1067, 0.1967, 0.4245], ["C", "2i", 0.1021, 0.6753, 0.2323], ["C", "2i", 0.1464, 0.8202, 0.8623], ["C", "2i", 0.1951, 0.0685, 0.1263], ["C", "2i", 0.2111, 0.4348, 0.4016], ["C", "2i", 0.2114, 0.602, 0.3421], ["C", "2i", 0.223, 0.1215, 0.5169], ["C", "2i", 0.3247, 0.3557, 0.4965], ["C", "2i", 0.3313, 0.1983, 0.5551], ["H", "2i", -0.0032, 0.3465, 0.0804], ["H", "2i", 0.0343, 0.3322, 0.762], ["H", "2i", 0.0074, 0.4156, 0.296], ["H", "2i", 0.0214, 0.1334, 0.4003], ["H", "2i", 0.2406, 0.027, 0.8062], ["H", "2i", 0.2904, 0.7082, 0.8728], ["H", "2i", 0.3281, 0.079, 0.1065], ["H", "2i", 0.3583, 0.8001, 0.1731], ["H", "2i", 0.4096, 0.417, 0.524], ["H", "2i", 0.4184, 0.1366, 0.6288], ["O", "2i", 0.2953, 0.6803, 0.3764], ["N", "2i", 0.2156, 0.9022, 0.1658], ["Br", "2i", 0.2591, 0.501, 0.1094], ["Br", "2i", 0.3315, 0.3053, 0.8641], ["F", "2i", 0.2304, 0.9673, 0.5724]], "relaxed_in": "r²SCAN+rVV10", "before_relaxation": {"source": "a measured one from the Crystallography Open Database", "space_group": "P-1", "cell": {"a": 7.89, "b": 8.232, "c": 12.031, "alpha": 83.18, "beta": 85.69, "gamma": 61.99}, "sites": [["C", "2i", 0.0201, 0.2123, 0.1084], ["C", "2i", 0.0769, 0.8597, 0.1846], ["C", "2i", 0.1076, 0.3506, 0.3673], ["C", "2i", 0.1078, 0.9971, 0.8277], ["C", "2i", 0.1119, 0.1939, 0.4283], ["C", "2i", 0.1145, 0.6679, 0.2265], ["C", "2i", 0.1365, 0.8192, 0.8648], ["C", "2i", 0.2021, 0.0654, 0.1199], ["C", "2i", 0.2142, 0.431, 0.4015], ["C", "2i", 0.2139, 0.5983, 0.3399], ["C", "2i", 0.2233, 0.1221, 0.5213], ["C", "2i", 0.3224, 0.3545, 0.498], ["C", "2i", 0.3272, 0.1989, 0.559], ["H", "2i", 0.0025, 0.3328, 0.0826], ["H", "2i", 0.0112, 0.3349, 0.7655], ["H", "2i", 0.032, 0.4031, 0.3023], ["H", "2i", 0.0396, 0.1384, 0.406], ["H", "2i", 0.2148, 0.0199, 0.811], ["H", "2i", 0.2632, 0.7199, 0.8717], ["H", "2i", 0.3114, 0.0835, 0.1003], ["H", "2i", 0.3421, 0.807, 0.1678], ["H", "2i", 0.3937, 0.4097, 0.5221], ["H", "2i", 0.4002, 0.1468, 0.625], ["O", "2i", 0.2898, 0.6806, 0.3744], ["N", "2i", 0.2246, 0.8976, 0.1587], ["Br", "2i", 0.2765, 0.4951, 0.1177], ["Br", "2i", 0.3257, 0.3048, 0.8641], ["F", "2i", 0.2288, 0.9687, 0.5806]]}}, "values": {"formation_energy_eV_per_atom": -0.169, "energy_above_hull_meV_per_atom": 250, "cohesive_energy_eV_per_atom": 4.99, "band_gap_eV": 2.43, "gap_is_direct": false, "least_direct_gap_eV": 2.47, "density_g_per_cm3": 1.9, "volume_Å3_per_atom": 11.72, "magnetic_order": "none", "covalent_groups_of_non_metals_per_formula_unit": {"C13H10BrFNO": 1}, "dimensions_of_bonding": 0, "is_polar": false, "nearest_neighbours_Å": {"H–N": 1.05, "C–H": 1.08, "C–O": 1.22, "C–N": 1.34, "C–F": 1.35, "C–C": 1.38, "C–Br": 2.0, "H–Br": 2.18}, "neighbours": {"C1, C3, C4, C5, C7, C12 and C13": "1 H at 1.08 Å and 2 C at 1.38 to 1.40 Å (C–C–C 118 to 121°)", "C2": "1 N at 1.35 Å and 2 C at 1.39 and 1.48 Å", "C6": "1 H at 1.09 Å, 2 C at 1.48 and 1.53 Å (C–C–C 116°) and 1 Br at 2.00 Å", "C8": "1 H at 1.08 Å, 1 N at 1.34 Å and 1 C at 1.38 Å (N–C–C 120°)", "C9": "3 C (2 at 1.40 and 1 at 1.48 Å)", "C10": "1 O at 1.22 Å and 2 C at 1.48 and 1.53 Å", "C11": "1 F at 1.35 Å and 2 C at 1.38 and 1.39 Å", "H1, H2, H3, H4, H5, H6, H7, H9 and H10": "1 C at 1.08 to 1.09 Å", "H8": "1 N at 1.05 Å, facing 1 Br at 2.18 Å (N–H···Br 152°)", "O": "1 C at 1.22 Å", "N": "1 H at 1.05 Å and 2 C at 1.34 and 1.35 Å (C–N–C 123°)", "Br1": "1 C at 2.00 Å", "Br2": "1 H at 2.18 Å", "F": "1 C at 1.35 Å"}, "lowest_mixture_of_other_formulas": [{"formula": "C", "share_of_atoms": 0.446}, {"formula": "NH4Br", "space_group": "P-43m", "share_of_atoms": 0.214, "formation_energy_eV_per_atom": -0.6, "structure_is_from": "the Materials Project"}, {"formula": "(H3O)Br", "space_group": "R3m", "share_of_atoms": 0.179, "formation_energy_eV_per_atom": -0.827, "structure_is_from": "the Materials Project"}, {"formula": "CH4", "space_group": "I-43m", "share_of_atoms": 0.089, "formation_energy_eV_per_atom": -0.258, "structure_is_from": "the Materials Project"}, {"formula": "HF", "space_group": "Cmc2_1", "share_of_atoms": 0.071, "formation_energy_eV_per_atom": -1.678, "structure_is_from": "our own calculations"}], "energy_above_that_mixture_meV_per_atom": 250}, "measured": ["Measured at 180 K: a = 7.890 Å, b = 8.232 Å, c = 12.031 Å, α = 83.18°, β = 85.69° and γ = 61.99° (Venturoni et al., Organic & biomolecular chemistry, 2010; COD 7153315). The relaxed volume is 4.1% smaller. In the measured cell, the relaxed fractional coordinates put every atom but H within 0.17 Å of its measured place, and every H within 0.24 Å. A measured place of H is often rough, above all where it was found with X-rays, which hardly see H and put it too near the atom that it is bonded to."], "notes_on_the_results": {"notes": ["DFT reaches this structure both by itself and after a learned potential has taken the relaxation's first steps. No distortion of lower symmetry was looked for, except any that an order of spins or orbitals brings, so the crystal may be unstable against one.", "The strongest bonds, judged by their lengths, form separate C₁₃H₁₀ONBrF groups and single Br atoms, and the shortest contact between those is H–Br at 2.18 Å. Between atoms other than H it is C–F at 2.97 Å.", "No moments survive from a start with parallel spins.", "The band gap is indirect, from the zone-boundary point k = (0.5, 0.5, 0.5) to the zone-boundary point k = (0.5, 0, 0). The least direct gap lies at the zone-boundary point k = (0.5, 0, 0). Here k is in the reciprocal axes of the conventional cell."]}, "run_times": {"relaxation_and_ground_state": ["The learned potential PET-MAD, first guess at the structure, which DFT may not use (56 atoms): 41 s on 4 vCPUs (AMD EPYC).", "r²SCAN+rVV10 single point, 2 runs (56 atoms, 18 k-points, spin-polarised): 21 to 28 s each on 16 vCPUs (Intel Xeon).", "r²SCAN+rVV10 relaxation, 3 runs (56 atoms): from 39 s (75 k-points, 2 steps) to 77 s (18 k-points, 14 steps) on 16 vCPUs (Intel Xeon), summing to 2.7 min.", "r²SCAN+rVV10 single point with band energies, 2 runs (56 atoms, 18 k-points): 15 s (bands at 38 k-points) and 31 s (bands at 66 k-points) on 16 vCPUs.", "Together these used 71 vCPU-minutes."]}}